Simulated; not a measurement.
{"formula": "Zn2CrF6", "space_group": "P2_1/c", "property": "Bader charges", "method": {"name": "r²SCAN+U (U = 1 eV on Cr), with Bader's analysis of the density", "program": "our DFT code", "known_error": "In our tests on over 100 crystals, our DFT code's and VASP's mean charges of an element differed by 0.01 e in the median, and by about 0.3 e at most, in perchlorates, where our DFT code's match a calculation with all the electrons."}, "notes": ["A Bader charge is not an oxidation state: in a salt it's usually smaller, and in an alloy it also counts how the atoms share the space.", "Our own script averages the atoms' charges, and gives any maximum of the density on a bond between two like atoms of a non-metal or metalloid to those atoms.", "The remaining notes are on the crystal's structure and ground state.", "In our tests on five chlorides and bromides, the gap in r²SCAN with a U was up to 1.5 eV too narrow. We have tested no fluoride, whose gap may be several eV too narrow.", "r²SCAN+U can choose the wrong magnetic order, or give one to a crystal that really has none."], "caution": "The crystal's structure or ground state is in some doubt; see the notes after the results.", "structure": {"cell": {"a": 5.359, "b": 4.705, "c": 10.171, "beta": 118.19}, "sites": [["Zn", "4e", 0.3223, 0.0329, 0.8145], ["Cr", "2a", 0, 0, 0], ["F", "4e", 0.0043, 0.2079, 0.1752], ["F", "4e", 0.3337, 0.1901, 0.0047], ["F", "4e", 0.3623, 0.7227, 0.1754]], "relaxed_in": "r²SCAN+U (U = 1 eV on Cr)", "starting_structure": "a calculated one from the Alexandria database"}, "values": {"mean_charges_e": {"Zn": 1.52, "Cr": 1.6, "F": -0.77}, "mean_basin_volumes_Å3": {"Zn": 8.9, "Cr": 10.6, "F": 14.1}}, "ground_state": {"method": "r²SCAN+U", "program": "our DFT code", "energy_above_hull_meV_per_atom": 80, "magnetic_order": "ferromagnetic", "kind_of_order_is_decided_in_this_method": false}, "notes_on_the_results": {"notes": ["The remaining notes are on the crystal's structure and ground state.", "The magnetic order is undecided, since the lowest states are too close to rank with confidence.", "The gap depends on the order: in r²SCAN+U and on the same k-points, another state, with opposed spins and no net moment, has a gap that is 0.06 eV wider."]}, "run_times": {"this_property": ["Our DFT code, r²SCAN+U single point with Bader charges (18 atoms, 196 k-points, spin-polarised): 32 s on 16 vCPUs (AMD EPYC)."]}}